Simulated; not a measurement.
{"formula": "NaHoS2", "space_group": "R-3m", "property": "lattice thermal conductivity", "of": {"temperature_K": 300}, "method": {"name": "the phonons' Boltzmann equation with three-phonon, four-phonon and isotope scattering, and wave-like tunnelling between branches, on forces from r²SCAN", "program": "Our DFT code, phono3py 4.13 and FourPhonon 1.3, with our own scripts for the force constants", "known_error": "In our test of r²SCAN near 300 K on 44 crystals that are bonded in three dimensions, it lay typically 13% above single crystals' measured values and 50% above polycrystals', and one in ten was off by a factor of 2."}, "notes": ["The conductivity is a mean over directions, for the perfect lattice as it is at 0 K, whether or not that survives to this temperature.", "The force constants were fitted to the forces in 108 randomly displaced supercells, with Born charges found by perturbation theory in our DFT code with r²SCAN.", "The strongest bonds set the cubic forces' share, which says little of a loosely held atom.", "The carriers' medians are weighted by the heat that each mode carries, and that of the free path needn't be the product of the other two. These medians follow whichever modes still carry the heat, so more scattering can raise them.", "The carriers' speed along a direction is only its part that way, and the figures that name no direction are of the mean.", "Branches are counted from the lowest at each wavevector.", "The phonons' mesh has 3,969 wavevectors, and a listed mode's share of the heat is that of all its equivalent wavevectors together. The modes nearest Γ also stand for the longer waves that the mesh misses, so their shares, and those of the lowest frequencies, depend on the mesh.", "Tunnelling between branches is in the conductivity, and is left out of the shares of the heat and of the medians.", "The grains' walls are taken to scatter every phonon. The values by axis within one grain include tunnelling.", "The 4f levels of Ho, which scatter phonons and hold heat in a real crystal, are left out.", "Wavevectors q are in the reciprocal axes of the conventional cell.", "Our tests of these vibrations against measurement had no crystal with a partly filled 4f shell in the core.", "The remaining notes are on the crystal's structure and ground state.", "Ho is calculated as trivalent, with its 4f electrons held in the core, so their moment and levels are left out. Its PAW file is pslibrary's, regenerated with an added f projector that was set by agreement with VASP.", "The gap in r²SCAN is usually too narrow, but the 4f levels that are left out, above all Pr's and Tb's, can really lie inside a wide gap, and make the real one narrower still."], "caution": "The crystal's structure or ground state is in some doubt; see the notes after the results.", "values": {"conductivity_W_per_m_K": 4.3, "conductivity_by_axis_W_per_m_K": {"a": 5.4, "b": 5.4, "c": 2.2}, "isotopically_pure_conductivity_W_per_m_K": 4.3, "conductivity_in_100_nm_grains_W_per_m_K": 3.1, "conductivity_by_axis_within_one_100_nm_grain_W_per_m_K": {"a": 4.1, "b": 4.1, "c": 1.1}, "frequency_below_which_heat_is_carried_in_100_nm_grains_cm-1": {"50%": 78, "90%": 158}, "percent_of_heat_by_the_lowest_three_branches_in_100_nm_grains": 85, "lattice_thermal_diffusivity_mm2_per_s": 2.5, "isochoric_heat_capacity_MJ_per_m3_K": 1.73, "heat_carriers": {"median_free_path_nm": 21, "median_speed_km_per_s": 2.3, "median_lifetime_ps": 9.1, "percent_of_heat_capacity_that_carries_half_the_heat": 2.7}, "heat_carriers_along_the_best_direction": {"median_speed_km_per_s": 1.6, "median_lifetime_ps": 8.6, "percent_of_heat_capacity_that_carries_half_the_heat": 2.2}, "heat_carriers_along_the_worst_direction": {"median_speed_km_per_s": 1.9, "median_lifetime_ps": 29, "percent_of_heat_capacity_that_carries_half_the_heat": 0.09}, "frequency_below_which_heat_is_carried_cm-1": {"50%": 68, "90%": 133}, "percent_of_heat_by_frequency_cm-1": {"0 to 25": 18, "25 to 50": 17, "50 to 75": 22, "75 to 100": 23, "100 to 125": 10, "125 to 150": 3, "150 to 175": 2, "175 to 200": 1, "200 to 225": 2, "over 225": 4}, "percent_of_heat_by_branch": {"1": 17, "2": 34, "3": 39, "4": 2, "5": 2, "6": 1, "7 to 12": 6}, "modes_that_carry_the_most_heat": [{"branch": 3, "at": "q = (1/21, 0, 0)", "equivalent_wavevectors": 6, "frequency_cm-1": 24, "speed_km_per_s": 5.0, "lifetime_ps": 59, "percent_of_heat": 4.0}, {"branch": 3, "at": "q = (0, 0, 1/3)", "equivalent_wavevectors": 2, "frequency_cm-1": 22, "speed_km_per_s": 3.8, "lifetime_ps": 180, "percent_of_heat": 3.4}, {"branch": 2, "at": "q = (1/21, 0, 1/3)", "equivalent_wavevectors": 6, "frequency_cm-1": 19, "speed_km_per_s": 2.6, "lifetime_ps": 150, "percent_of_heat": 2.9}, {"branch": 1, "at": "q = (0, 1/21, 1/3)", "equivalent_wavevectors": 6, "frequency_cm-1": 20, "speed_km_per_s": 2.6, "lifetime_ps": 110, "percent_of_heat": 2.2}, {"branch": 2, "at": "q = (1/21, 0, 0)", "equivalent_wavevectors": 6, "frequency_cm-1": 14, "speed_km_per_s": 3.0, "lifetime_ps": 58, "percent_of_heat": 1.4}, {"branch": 1, "at": "q = (1/21, 0, 1/3)", "equivalent_wavevectors": 6, "frequency_cm-1": 19, "speed_km_per_s": 2.5, "lifetime_ps": 75, "percent_of_heat": 1.3}, {"branch": 3, "at": "q = (1/21, 1/21, 0)", "equivalent_wavevectors": 6, "frequency_cm-1": 40, "speed_km_per_s": 4.8, "lifetime_ps": 24, "percent_of_heat": 1.2}, {"branch": 3, "at": "q = (0, 1/21, 1/3)", "equivalent_wavevectors": 6, "frequency_cm-1": 30, "speed_km_per_s": 4.1, "lifetime_ps": 26, "percent_of_heat": 1.2}], "heat_capacity_weighted_anharmonic_linewidth_percent_of_frequency": 2.0, "cubic_forces_at_classical_thermal_displacements_percent_of_harmonic": 20, "four_phonon_percent_of_heat_carrying_phonons_scattering": 10, "tunnelling_percent_of_conductivity": 2}, "structure": {"cell": {"a": 3.949, "c": 19.832}, "sites": [["Na", "3a", 0, 0, 0], ["Ho", "3b", 0, 0, 0.5], ["S", "6c", 0, 0, 0.2424]], "relaxed_in": "r²SCAN", "starting_structure": "a measured one from the Crystallography Open Database"}, "ground_state": {"method": "r²SCAN", "program": "our DFT code", "energy_above_hull_meV_per_atom": 0, "magnetic_order_without_4f_moments": "none"}, "notes_on_the_results": {"notes": ["The conductivity would be 13% higher without four-phonon scattering, and 2% lower in the relaxation-time approximation.", "Our own correction for the longest sound waves, which phono3py's mesh samples poorly, gives 8% of the conductivity.", "By the fitted force constants, the lowest optical mode at Γ is 121 cm⁻¹, moving the atoms mostly perpendicular to c, with 75% of its kinetic energy on Na and 20% on Ho; and the lowest mode of the waves that double the cell, at q = (0, 0, 3/2), is 41 cm⁻¹, moving the atoms mostly perpendicular to c, with 80% of its kinetic energy on Ho and 20% on S. A mode can be low because its atoms are heavy, so these shares needn't show which atom is held most loosely.", "A separate calculation of its harmonic spectrum, by frozen waves, found no imaginary mode at its own wavevectors.", "The remaining notes are on the crystal's structure and ground state.", "Learned potentials relaxed some other structures of this formula and put them higher, and DFT didn't calculate them, so one may still be lower."]}, "run_times": {"this_property": ["Drawing of randomly displaced supercells: 1 s on 4 vCPUs (AMD EPYC).", "Our DFT code, r²SCAN single point, 104 runs: from 8 s (16 atoms, 2×2×2 k-mesh) to 29 s (32 atoms, 12 k-points) on 4 vCPUs (AMD EPYC), summing to 32 min.", "Our DFT code, r²SCAN single point, 8 runs: from 9 s (28 atoms, 18 k-points) to 17 s (32 atoms, 24 k-points) on 16 vCPUs, summing to 1.9 min.", "Our DFT code, r²SCAN DFPT permittivity and Born charges with their ground state (4 atoms, 108 k-points, 256-point k-mesh for the field's response in a reduced basis, 400-point k-mesh for the sum of the electric susceptibility): 80 s on 4 vCPUs (AMD EPYC).", "phono3py and FourPhonon, phonon Boltzmann transport with three-phonon scattering and randomly sampled four-phonon processes, after a fit of force constants to given forces (4 atoms, 3,969 three-phonon q-points): 4.3 min on 16 vCPUs (AMD EPYC).", "Together these used 3.9 vCPU-hours."]}}